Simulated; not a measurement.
{"formula": "CoPd5", "space_group": "Cmmm", "property": "surface energy and work function", "of": {"face": "(1 3 1)", "termination": "CoPd5, with CoPd5 at 2.23 Å beneath it as cut"}, "method": {"name": "r²SCAN on a slab", "program": "dft", "known_error": "In our r²SCAN tests on four faces of Fe and Ni, work functions were 0.25 to 1.0 eV too low, and Fe's mean surface energy matched measurement; other magnets' are untested."}, "notes": ["The slab was started in the crystal's magnetic order, and no other was tried at the face.", "The surface stress is rough: in our test on one face of a metal, it went from 0.8 to 1.9 N/m with the mesh and the thickness.", "The moments are sizes, for each element's outermost atoms, however deep those lie. Each is within a sphere whose radius is about 0.4 of its atom's shortest bond, so a change in that bond at the face changes the value by that alone.", "The cut breaks 30.8 Pd–Pd (2.70 to 2.81 Å) and 15.4 Co–Pd (2.69 to 2.74 Å) bonds per nm², for the two new faces together.", "The slab is bare and stoichiometric. A learned potential (PET-OMat) chose its cut and starting positions, from which r²SCAN relaxed it. A reconstruction may have been missed, and no other thickness was tried.", "The remaining notes are on the crystal's structure and ground state.", "r²SCAN puts the magnetic metals Cr, Fe and Co too low in energy beside many of their compounds, so one that has been made can seem unstable, most of all where that element is among its competing phases.", "r²SCAN can give a metal moments that are too large, or that the real one lacks, and can choose the wrong order."], "values": {"surface_energy_J_per_m2": 1.55, "work_function_eV": 5.0, "tensile_surface_stress_averaged_over_directions_N_per_m": 2.1, "outer_atoms_move_out_from_slab_middle_A": {"Pd": 0.0, "Co": -0.13}, "moment_within_spheres_of_topmost_atoms_μB": {"Pd": 0.29, "Co": 2.39}, "their_moment_within_spheres_in_the_crystal_μB": {"Pd": 0.36, "Co": 2.36}}, "structure": {"cell": {"a": 3.862, "b": 11.585, "c": 3.885}, "sites": [["Co", "2a", 0, 0, 0], ["Pd", "2c", 0.5, 0, 0.5], ["Pd", "4i", 0, 0.3379, 0], ["Pd", "4j", 0, 0.1643, 0.5]], "relaxed_in": "r²SCAN", "starting_structure": "a calculated one from the Alexandria database", "slab": {"atoms": 30, "thickness_A": 11.2, "surface_cell": {"a": 5.48, "b": 7.24, "gamma": 101.1}}}, "ground_state": {"method": "r²SCAN", "program": "dft", "energy_above_hull_meV_per_atom": 4, "magnetic_order": "ferromagnetic"}, "run_times": {"this_property": ["The learned potential PET-OMat, first guess at the structure, which DFT may not use (6 atoms): 8 s on 4 vCPUs (Intel Xeon).", "The learned potential PET-OMat, screening and relaxations of candidate slabs, 3 runs (at most 96 atoms): from 31 s (1 face) to 1.7 min (13 faces) on 16 vCPUs (AMD EPYC), summing to 3.1 min.", "r²SCAN relaxation in a fixed cell, 2 runs (spin-polarised, cell with vacuum, 4 steps): 49 s (18 atoms, 60 k-points) and 4.8 min (30 atoms, 35 k-points) on 16 vCPUs (Intel Xeon).", "r²SCAN relaxation in a fixed cell (12 atoms, 100 k-points, spin-polarised, cell with vacuum, 4 steps): 2.2 min on 4 vCPUs (Intel Xeon Platinum 8488C).", "r²SCAN single point (30 atoms, 80 k-points, spin-polarised, cell with vacuum): 13 s on one H100 GPU.", "r²SCAN single point, 5 runs (spin-polarised): from 62 s (12 atoms, 196 k-points, cell with vacuum) to 16 min (18 atoms, 196 k-points, cell with vacuum) on 4 vCPUs, summing to 22 min.", "Together these used 4.0 vCPU-hours and 13 s of an H100.", "These runs were for 3 cuts of its faces together."]}}